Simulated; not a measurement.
{"formula": "Hf3Ru4Ge", "space_group": "Pmmm", "property": "orbital make-up of the electronic states", "method": {"name": "r²SCAN, with Löwdin's projections of the states", "program": "our DFT code", "known_error": "In our tests on 61 crystals, our DFT code and VASP agreed within 0.05 eV on a centre and 1 point on a share nine times in ten, but another choice of orbitals often changes a share by 10 to 60% of itself, and typically moves a centre by 0.1 eV, or by 0.3 for an early metal's d and 0.7 for a metal's p."}, "notes": ["Our DFT code projects the states on free atoms' orbitals, made orthogonal by Löwdin's method, and our own script averages over energy, so counts and shares are approximate.", "A shell's centre is the mean energy of the middle 80% of its filled states, over all its element's atoms, and its marks are the means around their 10% and 90% points. Its count includes its share of the bonds, so a formally empty shell has one too.", "Energies are from the Fermi level, and states are counted down to −12 eV, or −17 for Hf 5d, Ge 4s and Ge 4p. A shell may have gaps between its marks, so its centre is a mean and needn't be a level. Weight in a distant band can pull a mark far out, and the centre too.", "Densities of states are of both spins, and are converged to about 5%, except beside narrow peaks and in dips. Those at the Fermi level are averaged over about 0.1 eV, so beside a steep edge they take in its tail.", "The rest of the states lies in shells that aren't named, such as most elements' outer s, or in no orbital, as between the atoms. Most metals' empty p shells aren't projected on, so their neighbours' counts and shares take in part of that weight.", "These states are calculated without spin–orbit coupling, which would split Hf 5d."], "values": {"filled_shells": {"Hf 5d": {"electrons_per_atom": 2.8, "centre_eV": -3.34, "lower_mark_eV": -5.2, "upper_mark_eV": -1.4}, "Ru 4d": {"electrons_per_atom": 7.4, "centre_eV": -2.99, "lower_mark_eV": -4.9, "upper_mark_eV": -1.5}, "Ge 4s": {"electrons_per_atom": 1.3, "centre_eV": -10.06, "lower_mark_eV": -11.2, "upper_mark_eV": -5.7}, "Ge 4p": {"electrons_per_atom": 2.8, "centre_eV": -4.54, "lower_mark_eV": -6.4, "upper_mark_eV": -1.7}}, "states_at_the_fermi_level_per_eV_per_atom": 0.09, "mean_states_per_eV_per_atom_in_ranges_from_the_fermi_level": {"−1.5 to 0 eV": 0.42, "−0.3 to 0 eV": 0.094, "0 to 0.3 eV": 0.27, "0 to 1.5 eV": 0.7}, "shares_at_the_fermi_level_percent": {"Hf 5d": 40, "Ru 4d": 36, "Ge 4p": 6, "Ge 4s": 1, "the rest": 17}, "states_at_the_fermi_level_per_eV_per_atom_of_its_element": {"Hf 5d": 0.095, "Ru 4d": 0.064, "Ge 4s": 0.008, "Ge 4p": 0.044}}, "structure": {"cell": {"a": 3.222, "b": 4.462, "c": 8.917}, "sites": [["Hf", "1a", 0, 0, 0], ["Hf", "2r", 0, 0.5, 0.2598], ["Ru", "1f", 0.5, 0.5, 0], ["Ru", "1h", 0.5, 0.5, 0.5], ["Ru", "2s", 0.5, 0, 0.2592], ["Ge", "1c", 0, 0, 0.5]], "relaxed_in": "r²SCAN", "starting_structure": "a calculated one from the Alexandria database"}, "ground_state": {"method": "r²SCAN", "program": "our DFT code", "energy_above_hull_meV_per_atom": 51, "magnetic_order": "none"}, "notes_on_the_results": {"notes": ["Within 1.5 eV of the Fermi level the density of states, per eV and atom and averaged over about 0.1 eV, is highest (1.11) at +0.90 eV. Within 1.5 eV of the Fermi level it is lowest (0.079) at −0.05 eV."]}, "run_times": {"this_property": ["Our DFT code, r²SCAN single point with density of states (8 atoms, 352 k-points, 2,400-point k-mesh for the density of states): 29 s on 16 vCPUs (AMD EPYC)."]}}